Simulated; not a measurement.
{"formula": "LaNiSb", "space_group": "P-6m2", "property": "relaxed structure and formation energy", "method": {"name": "r²SCAN", "program": "dft", "known_error": "On compounds other than oxides and halides in our tests, it missed measured formation enthalpies by 0.06 eV per atom and volumes by 1.6% on average. Its competing phases and elements may have used any of our builds. Put on one zero, their energies agreed within 0.13 meV per atom in nine of ten, but about one magnetic run in fifty ended in another state."}, "notes": ["A learned potential took the relaxation's first steps, and DFT finished it. No distortion of lower symmetry was looked for, except any that an order of spins or orbitals brings, so the crystal may be unstable against one.", "The values with spin–orbit coupling rest on a further run, with no atom moved. All the others leave it out.", "The hull is built from a list of measured and predicted phases of these elements, in the same method. Most of those were relaxed by a learned potential and then loosely by DFT, which in a few left the potential's cell as it was.", "In our tests the cohesive energies of 22 transition metals missed by 0.4 eV per atom on average, and a compound carries its elements' errors in proportion.", "The states at the Fermi level are averaged over about 0.1 eV.", "The formation energy is relative to double hcp La, ferromagnetic fcc Ni and rhombohedral Sb."], "values": {"formation_energy_eV_per_atom": -0.953, "energy_above_hull_meV_per_atom": 69, "cohesive_energy_eV_per_atom": 4.66, "band_gap_eV": 0.0, "states_at_fermi_level_per_eV_per_atom": 0.55, "unenhanced_sommerfeld_coefficient_mJ_per_K2_per_mol_of_atoms": 1.29, "density_g_per_cm3": 7.4, "volume_Å3_per_atom": 23.89, "magnetic_order": "none", "formation_energy_with_spin_orbit_eV_per_atom": -0.954, "band_gap_with_spin_orbit_eV": 0.0, "states_at_fermi_level_with_spin_orbit_per_eV_per_atom": 0.54, "dimensions_of_bonding": 3, "is_polar": false, "nearest_neighbours_Å": {"Ni–Sb": 2.53, "La–Sb": 3.32}, "neighbours": {"La": "6 Sb at 3.32 Å and 6 Ni at 3.32 Å", "Ni": "3 Sb at 2.53 Å and 6 La at 3.32 Å", "Sb": "3 Ni at 2.53 Å and 6 La at 3.32 Å"}, "lowest_mixture_of_other_formulas": [{"formula": "LaSb", "space_group": "Fm-3m", "share_of_atoms": 0.667, "formation_energy_eV_per_atom": -1.534, "structure_is_from": "the Materials Project"}, {"formula": "Ni", "share_of_atoms": 0.333}], "energy_above_that_mixture_meV_per_atom": 69}, "structure": {"cell": {"a": 4.386, "c": 4.303}, "sites": [["La", "1a", 0, 0, 0], ["Ni", "1d", "1/3", "2/3", 0.5], ["Sb", "1f", "2/3", "1/3", 0.5]], "relaxed_in": "r²SCAN", "before_relaxation": {"source": "a guess, made by putting other elements into another crystal's structure, and relaxing or resizing it with learned potentials", "space_group": "P-6m2", "cell": {"a": 4.389, "c": 4.307}, "sites": [["La", "1a", 0, 0, 0], ["Ni", "1d", "1/3", "2/3", 0.5], ["Sb", "1f", "2/3", "1/3", 0.5]]}}, "notes_on_the_results": {"notes": ["Another structure of this formula, one from the Materials Project in space group P6_3/mmc, lies 15 meV per atom below the crystal. That structure has a formation energy of −0.968 eV per atom and 23.8 Å³ per atom, and is listed with 6 atoms in its primitive cell. On its own mesh of k-points, that structure's gap is zero in r²SCAN.", "The relaxed crystal is itself among the listed phases, one built by analogy with a form of CeNiSb.", "No lower state came from starting with parallel or opposed spins."]}, "run_times": {"relaxation_and_ground_state": ["The learned potential PET-OMat, first guess at the structure, which DFT may not use (3 atoms): 13 s on 4 vCPUs (AMD EPYC).", "r²SCAN single point, 8 runs: from 7 s (3 atoms, 8×8×8 k-mesh, light settings) to 31 s (6 atoms, 256 k-points, spin-polarised, light settings) on 4 vCPUs (Intel Xeon), summing to 2.2 min.", "r²SCAN relaxation (3 atoms, 9×9×9 k-mesh, 5 steps): 16 s on 4 vCPUs (Intel Xeon).", "r²SCAN relaxation (3 atoms, 3,600 k-points, 4 steps): 9 s on 16 vCPUs (Intel Xeon).", "r²SCAN single point with band energies (3 atoms, 9×9×9 k-mesh, bands at 236 k-points): 14 s on 4 vCPUs (Intel Xeon).", "r²SCAN single point with density of states (3 atoms, 2,366 k-points): 20 s on 4 vCPUs (Intel Xeon).", "r²SCAN+SOC single point with density of states (3 atoms, 2,366 k-points): 21 s on 16 vCPUs (Intel Xeon).", "Together these used 21 vCPU-minutes."]}}